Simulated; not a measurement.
{"formula": "BaIn3Bi2", "space_group": "C2/m", "property": "relaxed structure and formation energy", "method": {"name": "r²SCAN+rVV10", "program": "dft"}, "notes": ["The values with spin–orbit coupling rest on a further run, with no atom moved. All the others leave it out.", "The hull is built from a list of measured and predicted phases of these elements, in the same method. Most of those were relaxed by a learned potential and then loosely by DFT, which in a few left the potential's cell as it was.", "Without spin–orbit coupling, which lowers free atoms of Tl, Pb, Bi and Po, the cohesive energy is too high.", "The states at the Fermi level are averaged over about 0.1 eV.", "A label such as In1 counts that element's sites, in the structure's order.", "The formation energy is relative to bcc Ba, fcc In and rhombohedral Bi.", "Our list of phases has no other structure of this formula, so none was compared."], "structure": {"cell": {"a": 16.9, "b": 5.756, "c": 9.563, "beta": 123.66}, "sites": [["Ba", "4i", 0.1462, 0, 0.0977], ["In", "4i", 0.0413, 0, 0.3606], ["In", "4i", 0.2735, 0, 0.5526], ["In", "4i", 0.3992, 0, 0.3661], ["Bi", "4i", 0.1804, 0, 0.7569], ["Bi", "4i", 0.4849, 0, 0.8199]], "relaxed_in": "r²SCAN+rVV10", "before_relaxation": {"source": "a calculated one from the Alexandria database", "space_group": "C2/m", "cell": {"a": 17.217, "b": 5.695, "c": 9.674, "beta": 122.2}, "sites": [["Ba", "4i", 0.1457, 0, 0.1097], ["In", "4i", 0.038, 0, 0.3727], ["In", "4i", 0.2718, 0, 0.5614], ["In", "4i", 0.3976, 0, 0.362], ["Bi", "4i", 0.1928, 0, 0.79], ["Bi", "4i", 0.4833, 0, 0.8196]]}}, "values": {"formation_energy_eV_per_atom": -0.39, "energy_above_hull_meV_per_atom": 60, "cohesive_energy_eV_per_atom": 2.93, "band_gap_eV": 0.0, "states_at_fermi_level_per_eV_per_atom": 0.4, "unenhanced_sommerfeld_coefficient_mJ_per_K2_per_mol_of_atoms": 0.95, "density_g_per_cm3": 7.72, "volume_Å3_per_atom": 32.26, "magnetic_order": "none", "formation_energy_with_spin_orbit_eV_per_atom": -0.383, "band_gap_with_spin_orbit_eV": 0.0, "states_at_fermi_level_with_spin_orbit_per_eV_per_atom": 0.42, "dimensions_of_bonding": 3, "is_polar": false, "nearest_neighbours_Å": {"In–In": 2.91, "In–Bi": 3.03, "Ba–In": 3.56}, "neighbours": {"Ba": "6 In at 3.56 to 4.03 Å, 7 Bi at 3.61 to 3.97 Å and 1 Ba at 4.20 Å", "In1": "4 Bi (1 at 3.16 and 3 at 3.26 Å), 6 In (1 at 3.28, 3 at 3.63 and 2 at 3.77 Å) and 2 Ba at 3.72 and 3.80 Å", "In2": "4 In (2 at 3.01, 1 at 3.28 and 1 at 3.45 Å), 2 Bi at 3.03 and 3.11 Å and 3 Ba (1 at 3.63 and 2 at 4.03 Å) [2 more In at 3.99 Å]", "In3": "4 In (1 at 2.91, 1 at 3.45 and 2 at 3.63 Å), 3 Bi (2 at 3.12 and 1 at 3.29 Å) and 1 Ba at 3.56 Å", "Bi1": "5 In at 3.11 to 3.26 Å and 3 Ba (1 at 3.61 and 2 at 3.78 Å)", "Bi2": "4 In (1 at 3.03, 2 at 3.26 and 1 at 3.29 Å), 1 Bi at 3.19 Å and 4 Ba (2 at 3.84 and 2 at 3.97 Å) [1 more In at 3.74 Å]"}, "lowest_mixture_of_other_formulas": [{"formula": "BaIn2Bi2", "space_group": "P2_1/m", "share_of_atoms": 0.625, "formation_energy_eV_per_atom": -0.538, "structure_is_by_analogy": true}, {"formula": "BaIn4", "space_group": "I4/mmm", "share_of_atoms": 0.208, "formation_energy_eV_per_atom": -0.516, "structure_is_from": "the Materials Project"}, {"formula": "InBi", "space_group": "F-43m", "share_of_atoms": 0.167, "formation_energy_eV_per_atom": -0.04, "structure_is_from": "the Materials Project"}], "energy_above_that_mixture_meV_per_atom": 60}, "notes_on_the_results": {"notes": ["DFT reaches this structure both by itself and after a learned potential has taken the relaxation's first steps. No distortion of lower symmetry was looked for, except any that an order of spins or orbitals brings, so the crystal may be unstable against one.", "The InBi in the mixture lies 13 meV per atom below a measured form, which is in space group P4/nmm (COD 9008957).", "The relaxed crystal is itself among the listed phases, one from Alexandria.", "No moments survive from a start with parallel spins."], "on_the_method": {"known_error": "On compounds with a large volume per atom in our tests, it missed measured formation enthalpies by 0.06 eV per atom and volumes by 1.7% on average. Its competing phases and elements may have used any of our builds. Put on one zero, their energies agreed within 0.13 meV per atom in nine of ten, but about one magnetic run in fifty ended in another state."}}, "run_times": {"relaxation_and_ground_state": ["The learned potential PET-MAD, first guess at the structure, which DFT may not use (12 atoms): 25 s on 4 vCPUs (Intel Xeon).", "r²SCAN+rVV10 single point, 2 runs (12 atoms, 24 k-points, spin-polarised): 23 to 24 s each on 4 vCPUs (Intel Xeon).", "r²SCAN+rVV10 single point, 3 runs (12 atoms): from 8 s (96 k-points, light settings) to 11 s (96 k-points, spin-polarised, light settings) on 16 vCPUs, summing to 29 s.", "r²SCAN+rVV10 relaxation, 3 runs (12 atoms): from 11 s (45 k-points, 7 steps) to 22 s (108 k-points, 8 steps) on 16 vCPUs, summing to 53 s.", "r²SCAN+rVV10 single point with band energies (12 atoms, 135 k-points, bands at 164 k-points): 30 s on 16 vCPUs (Intel Xeon).", "r²SCAN+rVV10 single point with density of states (12 atoms, 45 k-points, 360-point k-mesh for the density of states): 10 s on 16 vCPUs (AMD EPYC).", "r²SCAN+rVV10+SOC single point with density of states (12 atoms, 45 k-points, 360-point k-mesh for the density of states): 28 s on 16 vCPUs (AMD EPYC).", "Together these used 45 vCPU-minutes."]}}